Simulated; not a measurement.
{"formula": "Cu2HgGeSe2S2", "space_group": "Fmm2", "property": "Seebeck coefficient against doping and temperature", "of": {"carriers": "holes"}, "method": {"name": "Boltzmann equation at a constant relaxation time, on HSE06's bands with spin–orbit coupling", "program": "The DFT code and BoltzTraP2 26.3.1", "known_error": "In our tests on 16 doped crystals with gaps under 1 eV in r²SCAN, it missed 66 measured coefficients by 20 μV/K in the median, and nine in ten by under 70. Our tests had bands that were fitted to HSE06's levels at fewer k-points."}, "notes": ["Each mass is that of one parabolic band with as many holes and the same conductivity or Seebeck coefficient. Those are of the holes alone, and count the undoped crystal's own among them.", "The values without an axis are for grains of all orientations side by side.", "While one sign of carrier conducts, the coefficient depends on how the relaxation time changes with energy, and not on its length. The second set of values has scattering in proportion to the density of states, which in doped crystals missed measurements by more, nearly always falling short, and sometimes had the wrong sign.", "Doping only moves the Fermi level in the static crystal's bands, which is crude at 10²¹ per cm³. Phonon drag and polarons are left out, and whether the crystal can be so doped or so heated isn't calculated.", "The remaining notes are on the crystal's structure and ground state.", "r²SCAN puts Cu's and Ag's filled d levels too high, so such a compound's gap is typically 0.6 to 1.1 eV too narrow, and can close."], "caution": "Some of these results are doubtful; see the notes after them.", "structure": {"cell": {"a": 7.966, "b": 8.006, "c": 10.794}, "sites": [["Cu", "8b", 0.25, 0.25, 0], ["Hg", "4a", 0, 0, 0.2334], ["Ge", "4a", 0, 0, 0.7306], ["Se", "8c", 0, 0.2288, 0.8725], ["S", "8d", 0.2246, 0, 0.6008]], "relaxed_in": "r²SCAN", "starting_structure": "a calculated one from the Open Quantum Materials Database"}, "values": {"net_doping_per_cm3": [1e+18, 1e+19, 1e+20, 1e+21], "seebeck_coefficient_microvolt_per_K": {"300 K": [512, 322, 167, 62], "600 K": [653, 456, 269, 117], "900 K": [461, 523, 332, 160]}, "seebeck_coefficient_with_scattering_by_density_of_states_microvolt_per_K": {"300 K": [394, 208, 83, 31], "600 K": [522, 342, 170, 57], "900 K": [-468, 305, 232, 85]}, "seebeck_coefficient_by_axis_microvolt_per_K": {"a": {"300 K": [502, 313, 163, 63], "600 K": [649, 453, 267, 120], "900 K": [502, 524, 334, 163]}, "b": {"300 K": [526, 334, 174, 66], "600 K": [664, 467, 279, 122], "900 K": [419, 532, 342, 167]}, "c": {"300 K": [516, 326, 166, 59], "600 K": [648, 452, 263, 110], "900 K": [450, 514, 323, 149]}}, "conductivity_over_relaxation_time_1e18_per_ohm_m_s": {"300 K": [0.036, 0.35, 3.3, 31], "600 K": [0.032, 0.32, 3.2, 30], "900 K": [0.039, 0.3, 3.0, 28]}, "conductivity_over_relaxation_time_by_axis_1e18_per_ohm_m_s": {"a": {"300 K": [0.045, 0.44, 4.0, 37], "600 K": [0.039, 0.39, 3.8, 36], "900 K": [0.045, 0.36, 3.6, 34]}, "b": {"300 K": [0.025, 0.25, 2.5, 27], "600 K": [0.025, 0.25, 2.6, 26], "900 K": [0.034, 0.25, 2.5, 24]}, "c": {"300 K": [0.036, 0.36, 3.4, 31], "600 K": [0.033, 0.33, 3.2, 29], "900 K": [0.038, 0.3, 2.9, 26]}}, "undoped_seebeck_coefficient_microvolt_per_K": {"600 K": -480, "900 K": -308}, "undoped_seebeck_coefficient_with_scattering_by_density_of_states_microvolt_per_K": {"600 K": -673, "900 K": -436}, "undoped_seebeck_coefficient_by_axis_microvolt_per_K": {"a": {"600 K": -427, "900 K": -272}, "b": {"600 K": -534, "900 K": -343}, "c": {"600 K": -479, "900 K": -309}}, "undoped_conductivity_over_relaxation_time_1e18_per_ohm_m_s": {"600 K": 0.0016, "900 K": 0.042}, "undoped_conductivity_over_relaxation_time_by_axis_1e18_per_ohm_m_s": {"a": {"600 K": 0.0016, "900 K": 0.043}, "b": {"600 K": 0.0016, "900 K": 0.042}, "c": {"600 K": 0.0016, "900 K": 0.042}}, "undoped_carriers_of_each_sign_per_cm3": {"600 K": 7000000000000000.0, "900 K": 2.1e+17}, "fermi_level_below_the_valence_band_top_eV": {"300 K": [-0.08, -0.01, 0.07, 0.23], "600 K": [-0.23, -0.11, 0.02, 0.21], "900 K": [-0.41, -0.24, -0.05, 0.18]}, "conductivity_mass_in_electron_masses": {"300 K": [0.79, 0.81, 0.85, 0.9], "600 K": [0.87, 0.87, 0.88, 0.94], "900 K": [0.93, 0.93, 0.94, 1.0]}, "seebeck_mass_in_electron_masses": {"300 K": [1.2, 1.2, 1.5, 2.1], "600 K": [1.7, 1.7, 1.8, 2.2], "900 K": [2.0, 2.0, 2.0, 2.2]}, "highest_power_factor_over_relaxation_time_1e10_W_per_m_K2_s": {"300 K": 13, "600 K": 41, "900 K": 71}, "doping_at_that_power_factor_per_cm3": {"300 K": 6e+20, "600 K": 1e+21, "900 K": 1e+21}, "seebeck_coefficient_at_that_power_factor_microvolt_per_K": {"300 K": 85, "600 K": 117, "900 K": 160}, "with_a_coefficient_of_at_least_100_microvolt_per_K": {"highest_power_factor_over_relaxation_time_1e10_W_per_m_K2_s": {"300 K": 13}, "doping_at_that_power_factor_per_cm3": {"300 K": 4e+20}, "seebeck_coefficient_at_that_power_factor_microvolt_per_K": {"300 K": 102}}, "gap_of_these_bands_eV": 0.81}, "ground_state": {"method": "r²SCAN", "program": "dft", "energy_above_hull_meV_per_atom": 23, "magnetic_order": "none"}, "notes_on_the_results": {"notes": ["HSE06's levels were calculated at every k-point. A rough fit to them, from r²SCAN's bands, served only to choose the first of those k-points.", "The bands have a gap of 0.81 eV, against a gap of 0.19 eV in r²SCAN with spin–orbit coupling. HSE06 was made self-consistent on a thin k-mesh, which can widen a narrow gap by about 0.05 eV.", "Within 0.3 eV of their top, the valence bands have maxima at a point near k = (0.04, 0.01, 0.01) (one valley, in one spin–orbit branch) and at Γ (one valley, 0.14 eV lower). Here k is in the reciprocal axes of the conventional cell. Valleys with a barrier of under 15 meV between them count as one. Where the coupling parts the spins, a valley that is named for a point may lie beside it. Where two bands cross, the interpolation can make the crossing look like a valley.", "The sums count the calculated bands' states within 1.2 eV of the band edges, with BoltzTraP2's limit on the Fermi function's argument (fd._FD_XMAX) set to 60. For the second set, our script finds the mean squared velocity at each energy in bins of 0.005 meV, on up to eight randomly shifted k-meshes.", "BoltzTraP2 interpolated the bands from 323 k-points that symmetry leaves distinct, and misses further points near the edges by about 2 meV. As a check, the sums were repeated with those further points in the interpolation, with other random shifts. That changes the given tables of Seebeck coefficients and conductivities by 1% or less, with a coefficient's size taken as at least 86 μV/K and at most 500.", "The undoped crystal's own electrons and holes change the coefficient by 10 μV/K or more up to 10¹⁸ per cm³ at 900 K, and the second set's often at heavier doping and lower temperature too. Those values hang on the gap, and on giving electrons and holes the same relaxation time.", "The undoped values hang on the gap, and the coefficient above all on the assumption that electrons and holes have the same relaxation time. At 600 K they hold only for a perfect crystal, since a real one's defects can outnumber so few carriers. At 300 K so few carriers cross the gap that they aren't given.", "The highest power factor is sought among the dopings of 10¹⁷ to 10²¹ per cm³ that give the coefficient the carriers' own sign, and leave the Fermi level within 0.5 eV of the gap. At 600 and 900 K it is still rising at one of those limits. At 300 K its coefficient is under 100 μV/K in size, so the carriers' own conduction of heat would leave a poor thermoelectric."]}, "run_times": {"this_property": ["r²SCAN+SOC single point with band energies, 9 runs (8 atoms, 5×5×5 k-mesh): from 13 s (bands at 9 k-points) to 29 s (bands at 74 k-points) on 16 vCPUs (AMD EPYC), summing to 3.1 min.", "Gaussian-process model of a hybrid's correction to the bands, 4 runs: 2 to 3 s each on 4 vCPUs (Intel Xeon), summing to 9 s.", "HSE06+SOC single point with band energies, 3 runs (8 atoms, 3×3×3 k-mesh, light settings): from 75 s (bands at 12 k-points) to 2.2 min (bands at 18 k-points) on 16 vCPUs (AMD EPYC), summing to 5.3 min.", "HSE06+SOC single point with band energies, 5 runs (8 atoms, 3×3×3 k-mesh, light settings): from 2.3 min (bands at 8 k-points) to 43 min (bands at 118 k-points) on 16 vCPUs (Intel Xeon), summing to 1.9 h.", "BoltzTraP2, band interpolation and Boltzmann transport, 2 runs (8 atoms, 10 bands): 42 s (323 irreducible k-points) and 52 s (355 irreducible k-points) on 4 vCPUs (Intel Xeon).", "BoltzTraP2, band interpolation and search for valleys (8 atoms, 10 bands, 323 irreducible k-points): 22 s on 4 vCPUs (Intel Xeon).", "Together these used 33 vCPU-hours."]}}